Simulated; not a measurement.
{"formula": "Tl2PbHfS4", "space_group": "C2/c", "property": "phonon spectrum", "method": {"name": "harmonic phonons by finite displacements in r²SCAN+rVV10", "program": "The DFT code for the forces and phonopy 4.13 for the interpolation, with our own scripts for the force constants and sums", "known_error": "In our tests of r²SCAN on insulators without moments, the highest optical frequency at Γ, without any longitudinal shift, was typically 1.3% from the measured one (91 crystals) and the entropy at 298 K 1.2% (62), with nine in ten within about 6 and 4%, but one soft polar mode was 30% too low."}, "notes": ["The force constants are from frozen waves at 6 distinct wavevectors, on a superlattice that is at least 13 Å across.", "The LO–TO splitting is from Born charges and ε∞ found by perturbation theory with r²SCAN.", "The sums over the modes are given whether or not the crystal survives to each temperature, and leave out anharmonicity and thermal expansion.", "An instability between the calculated wavevectors could be missed, as could a weak one to a uniform strain.", "The Debye temperature is that of a Debye spectrum with the same mean frequency, and can lie far from the usual one, which rests on the sound waves.", "The dispersion's lines are in the reciprocal axes of the conventional cell, and run from Γ up to the wave that doubles the primitive cell. A point with * is interpolated, which is least sure for the lowest branches, and can make a real mode imaginary. At ζ = 0 the longitudinal modes have their shift for that direction.", "Wavevectors q are in the reciprocal axes of the conventional cell.", "The vibrations are calculated without spin–orbit coupling, which can shift them with such heavy atoms.", "The remaining notes are on the crystal's structure and ground state.", "Without spin–orbit coupling, the gap in r²SCAN+rVV10 of a compound of Pb, Bi or Po can be far wider than the real one, as it is in PbTe and Bi₂Te₃.", "With spin–orbit coupling a gap in r²SCAN+rVV10 is usually too narrow, so it needn't be nearer the real one than the gap without."], "values": {"has_imaginary_modes": false, "highest_frequency_cm-1": 326, "optical_frequencies_at_gamma_cm-1": [35, 38, 38, 39, 42, 43, 44, 45, 45, 47, 48, 56, 58, 58, 64, 70, 75, 80, 87, 106, 112, 151, 151, 158, 162, 170, 170, 181, 182, 186, 187, 212, 225, 228, 229, 233, 237, 241, 244, 249, 252, 265, 270, 315, 325], "frequencies_at_zone_boundary_cm-1": {"q = (1, 0, 1/2)": [26, 26, 32, 32, 37, 37, 40, 40, 43, 43, 47, 47, 56, 56, 56, 56, 60, 60, 75, 75, 91, 91, 110, 110, 141, 141, 154, 154, 174, 174, 180, 180, 194, 194, 226, 226, 229, 229, 236, 236, 242, 242, 262, 262, 270, 270, 321, 321], "q = (1/2, 1/2, 0)": [26, 31, 31, 36, 38, 38, 39, 40, 44, 45, 47, 49, 50, 51, 53, 58, 67, 71, 73, 79, 81, 88, 101, 119, 128, 141, 148, 164, 181, 182, 191, 194, 196, 201, 208, 219, 225, 233, 239, 240, 247, 250, 253, 267, 270, 275, 315, 325], "q = (1/2, 1/2, 1/2)": [31, 32, 36, 36, 37, 38, 39, 40, 40, 42, 47, 48, 49, 50, 60, 60, 61, 63, 82, 82, 93, 95, 106, 108, 135, 137, 146, 147, 175, 183, 189, 193, 197, 200, 209, 218, 226, 229, 239, 240, 249, 252, 252, 258, 271, 272, 321, 322], "q = (1, 0, 0)": [32, 33, 33, 36, 37, 38, 40, 41, 41, 43, 46, 47, 50, 53, 57, 58, 65, 72, 72, 76, 77, 95, 108, 111, 146, 153, 157, 170, 172, 174, 182, 183, 185, 186, 216, 221, 224, 234, 239, 242, 244, 247, 250, 266, 275, 288, 315, 325], "q = (0, 0, 1/2)": [34, 34, 36, 36, 36, 36, 39, 39, 47, 47, 47, 47, 48, 48, 54, 54, 60, 60, 79, 79, 87, 87, 113, 113, 140, 140, 162, 162, 175, 175, 183, 183, 198, 198, 216, 216, 231, 231, 234, 234, 252, 252, 258, 258, 271, 271, 323, 323]}, "dispersion_cm-1": {"(ζ, 0, 0)": {"ζ = 0": [0, 0, 0, 35, 38, 38, 39, 42, 43, 44, 45, 46, 47, 48, 56, 57, 59, 64, 74, 80, 87, 101, 106, 112, 151, 151, 158, 162, 170, 172, 181, 182, 187, 187, 225, 228, 229, 233, 237, 238, 241, 249, 252, 265, 270, 289, 315, 325], "ζ = 1/2*": [19, 20, 34, 37, 38, 39, 39, 41, 41, 43, 45, 46, 47, 50, 56, 57, 58, 64, 75, 78, 91, 93, 107, 112, 151, 152, 156, 167, 172, 173, 181, 182, 187, 187, 220, 223, 230, 232, 239, 239, 240, 251, 252, 265, 273, 288, 315, 325], "ζ = 1": [32, 33, 33, 36, 37, 38, 40, 41, 41, 43, 46, 47, 50, 53, 57, 58, 65, 72, 72, 76, 77, 95, 108, 111, 146, 153, 157, 170, 172, 174, 182, 183, 185, 186, 216, 221, 224, 234, 239, 242, 244, 247, 250, 266, 275, 288, 315, 325]}, "(0, ζ, 0)": {"ζ = 0": [0, 0, 0, 35, 38, 39, 39, 43, 43, 44, 45, 45, 47, 48, 56, 57, 58, 64, 70, 75, 80, 103, 106, 112, 151, 151, 158, 170, 170, 181, 182, 186, 187, 212, 213, 228, 229, 233, 237, 240, 241, 244, 252, 265, 270, 288, 315, 325], "ζ = 1/2*": [23, 29, 34, 36, 36, 40, 41, 41, 43, 45, 46, 48, 51, 51, 52, 58, 66, 71, 74, 74, 85, 88, 101, 118, 128, 140, 150, 164, 179, 184, 191, 194, 197, 197, 206, 222, 229, 233, 239, 240, 248, 249, 253, 262, 274, 275, 315, 325], "ζ = 1": [32, 33, 33, 36, 37, 38, 40, 41, 41, 43, 46, 47, 50, 53, 57, 58, 65, 72, 72, 76, 77, 95, 108, 111, 146, 153, 157, 170, 172, 174, 182, 183, 185, 186, 216, 221, 224, 234, 239, 242, 244, 247, 250, 266, 275, 288, 315, 325]}, "(0, 0, ζ)": {"ζ = 0": [0, 0, 0, 35, 38, 38, 39, 42, 43, 44, 45, 45, 47, 48, 56, 57, 58, 64, 70, 80, 80, 87, 106, 112, 151, 158, 162, 167, 170, 180, 181, 182, 187, 208, 225, 227, 228, 229, 233, 241, 244, 249, 252, 265, 270, 280, 315, 325], "ζ = 1/4*": [21, 25, 34, 37, 38, 38, 38, 41, 41, 45, 46, 47, 49, 52, 54, 55, 60, 62, 71, 72, 77, 100, 107, 111, 147, 153, 157, 165, 173, 177, 181, 189, 190, 200, 219, 219, 226, 235, 237, 237, 246, 252, 253, 263, 270, 277, 319, 324], "ζ = 1/2": [34, 34, 36, 36, 36, 36, 39, 39, 47, 47, 47, 47, 48, 48, 54, 54, 60, 60, 79, 79, 87, 87, 113, 113, 140, 140, 162, 162, 175, 175, 183, 183, 198, 198, 216, 216, 231, 231, 234, 234, 252, 252, 258, 258, 271, 271, 323, 323]}}, "density_of_states": {"bin_width_cm-1": 20, "percent_of_modes": [1, 14, 19, 8, 4, 4, 1, 6, 5, 8, 3, 9, 8, 5, 1, 2, 3]}, "mean_frequency_cm-1": 138, "mean_frequency_by_element_cm-1": {"Tl": 45, "Pb": 63, "Hf": 105, "S": 212}, "debye_temperature_of_the_mean_frequency_K": 265, "widest_gap_cm-1": 25, "branch_groups": [{"branches": 24, "range_cm-1": [0, 119], "kinetic_energy_percent": {"Tl": 50, "Pb": 24, "Hf": 20}}, {"branches": 22, "range_cm-1": [128, 289], "kinetic_energy_percent": {"S": 93}}, {"branches": 2, "range_cm-1": [314, 326], "kinetic_energy_percent": {"S": 99}}], "zero_point_energy_meV_per_atom": 25.7, "vibrational_free_energy_meV_per_atom": {"50 K": 24, "100 K": 16, "200 K": -11, "298 K": -50, "600 K": -212, "1000 K": -487}, "vibrational_entropy_J_per_K_mol_atoms": {"50 K": 9.2, "100 K": 19.2, "200 K": 33.2, "298 K": 42.5, "600 K": 59.4, "1000 K": 72.1}, "isochoric_heat_capacity_J_per_K_mol_atoms": {"50 K": 11.2, "100 K": 17.6, "200 K": 22.4, "298 K": 23.7, "600 K": 24.6, "1000 K": 24.8}, "isochoric_specific_heat_at_298_K_J_per_g_K": 0.206, "mean_on_site_force_constant_N_per_m": {"Tl": 29, "Pb": 61, "Hf": 155, "S": 92}, "rms_displacement_along_one_axis_at_298_K_Å": {"Tl": 0.152, "Pb": 0.124, "Hf": 0.096, "S": 0.107}, "rms_displacement_along_one_axis_at_0_K_Å": {"Tl": 0.045, "Pb": 0.04, "Hf": 0.035, "S": 0.054}, "rms_displacement_by_axis_at_298_K_Å": {"Tl": {"a": 0.157, "b": 0.152, "c": 0.151}, "Pb": {"a": 0.136, "b": 0.116, "c": 0.118}, "Hf": {"a": 0.104, "b": 0.089, "c": 0.093}, "S": {"a": 0.11, "b": 0.103, "c": 0.109}}}, "structure": {"cell": {"a": 15.463, "b": 8.229, "c": 6.722, "beta": 109.24}, "sites": [["Tl", "8f", 0.2491, 0.1257, 0.2307], ["Pb", "4e", 0, 0.8769, 0.25], ["Hf", "4e", 0, 0.3791, 0.25], ["S", "8f", 0.0958, 0.3976, 0.0029], ["S", "8f", 0.1068, 0.1639, 0.4635]], "relaxed_in": "r²SCAN+rVV10", "starting_structure": "a measured one from the Crystallography Open Database"}, "ground_state": {"method": "r²SCAN+rVV10", "program": "dft", "energy_above_hull_meV_per_atom": 0, "magnetic_order": "none"}, "notes_on_the_results": {"notes": ["The optical frequencies at Γ are without the shift of the longitudinal modes, which takes none above the highest.", "The zone's boundary is listed only where a wave doubles the cell. The softest mode there has 56% of its kinetic energy on Tl and 24% on Pb."]}, "run_times": {"this_property": ["r²SCAN+rVV10 single point, 113 runs: from 9 s (16 atoms, 64 k-points) to 48 s (32 atoms, 32 k-points) on 16 vCPUs, summing to 53 min.", "r²SCAN DFPT permittivity and Born charges with their ground state (16 atoms, 48 k-points, further k-points of its own for the field's response): 59 s on 16 vCPUs (AMD EPYC).", "phonopy, phonon spectrum and thermal properties from given force constants (16 atoms): 6 s on 4 vCPUs (AMD EPYC).", "phonopy, phonon density of states from given force constants (16 atoms): 3 s on 4 vCPUs (AMD EPYC).", "phonopy, phonon dispersion from given force constants (16 atoms): 2 s on 4 vCPUs (AMD EPYC).", "Together these used 15 vCPU-hours."]}}